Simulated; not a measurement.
{"material": "amorphous Si₀.₉B₀.₁O₁.₉₅ on SiGe", "family": "amorphous insulators on silicon, germanium and other cubic channels", "design": {"channel": "SiGe", "host": "Si", "guest": "B", "share": 0.1, "nitrogen": 0}, "what": "one cell of amorphous Si₀.₉B₀.₁O₁.₉₅", "formula": "B4O78Si36", "method": "Quenched from the melt with the learned potential PET-MAD, which also gave the vibrations, and relaxed with its cell in r²SCAN (our DFT code). The gap with vibrations is from one snapshot, so its difference from the gap at rest is noisy. A gap is at Γ. It passes over one filled level for every 20 anions, and up to as many empty ones that are spread over fewer than ten atoms. The optical permittivity is from r²SCAN in VASP.", "check_against_measurements": {"summary": "This method failed its check, against internal photoemission from one group on 12 channels and photoemission from seven groups on silicon. Between channels, a change in the insulator's conduction edge over the channel's valence edge was 0.68 eV off (root mean square), where 0.5 was allowed and predicting no change gives 0.70. A change of insulator was 0.69 eV off for electrons, against 0.64, and 0.87 for holes, against 0.92. Without silica, both were about twice as far off as predicting no change. Against internal photoemission, the conduction edges of insulators other than silica lay 0.5 eV too low on silicon, on average, and 0.5 eV too high on germanium. Barriers for holes were 0.7 eV too high on average, and Al₂O₃'s and HfO₂'s on silicon 0.9 to 2.3 eV too high. Nine of the alloy channels weren't compared, SiGe among them. The channel's gap, which the barrier for electrons subtracts, is unchecked, as are the density, the permittivity and the bonds.", "properties": {}}, "caveats": ["By our own rule, a cell is partly crystallised if its cations' strongest Bragg peak is over half a perfect crystal's. Glassy ones have 0.15 to 0.4 of it, and some lie between.", "The hybrid's gaps of these glasses can miss those of real films by about 2 eV either way. Silica's is 9.9 eV against a measured 8.9 (Afanas'ev and Stesmans, 2000)."], "quench_ps": 13.8, "partly_crystallised": false, "density_g_cm3": 2.231, "optical_permittivity_zz": 2.153, "gap_ev": {"r2scan": 6.315, "hse06": 7.45, "dielectric_dependent_pbe0": 10.461, "dielectric_dependent_pbe0_with_vibrations": 10.201}, "cations": {"B": {"anions_around": 3.0, "median_bond_angstrom": 1.37}, "Si": {"anions_around": 4.0, "median_bond_angstrom": 1.62}}, "largest_force_left_ev_angstrom": 0.036, "structure_from_learned_potential": {"lattice_angstrom": [[11.823, 0.0, 0.0], [0.0, 11.823, 0.0], [0.0, 0.0, 11.823]], "sites_fractional": [["O", 0.4211, 0.8607, 0.2425], ["O", 0.0494, 0.5373, 0.3496], ["O", 0.8458, 0.501, 0.2234], ["O", 0.4914, 0.6912, 0.67], ["Si", 0.3835, 0.9343, 0.6961], ["Si", 0.154, 0.9138, 0.4295], ["Si", 0.94, 0.4597, 0.3162], ["Si", 0.6107, 0.5248, 0.9827], ["O", 0.3671, 0.3838, 0.1856], ["O", 0.1941, 0.0256, 0.8017], ["O", 0.9815, 0.3329, 0.002], ["Si", 0.595, 0.146, 0.7194], ["O", 0.3949, 0.1734, 0.4655], ["O", 0.7612, 0.6506, 0.7192], ["Si", 0.7888, 0.3422, 0.4784], ["Si", 0.8763, 0.2557, 0.9565], ["Si", 0.5371, 0.7782, 0.5735], ["O", 0.2806, 0.6006, 0.0169], ["O", 0.3409, 0.0549, 0.6421], ["Si", 0.2352, 0.1508, 0.8473], ["O", 0.2022, 0.0373, 0.4652], ["Si", 0.1524, 0.6174, 0.063], ["O", 0.3559, 0.1565, 0.917], ["Si", 0.4449, 0.5649, 0.647], ["O", 0.2023, 0.3297, 0.0668], ["O", 0.3077, 0.5697, 0.6405], ["Si", 0.1632, 0.8659, 0.0393], ["O", 0.7215, 0.5432, 0.9063], ["O", 0.3984, 0.7804, 0.0648], ["O", 0.0125, 0.1332, 0.3401], ["O", 0.87, 0.2909, 0.8251], ["O", 0.7748, 0.8713, 0.7528], ["O", 0.5928, 0.0585, 0.8232], ["Si", 0.0685, 0.2298, 0.2645], ["O", 0.2066, 0.2297, 0.5641], ["O", 0.0493, 0.9236, 0.3385], ["O", 0.1409, 0.5499, 0.8037], ["O", 0.6539, 0.3736, 0.4826], ["O", 0.0539, 0.5809, 0.9772], ["Si", 0.0928, 0.2583, 0.029], ["Si", 0.6699, 0.2445, 0.1222], ["Si", 0.5738, 0.4725, 0.4298], ["O", 0.5486, 0.2149, 0.0635], ["Si", 0.1807, 0.8874, 0.7908], ["O", 0.6552, 0.5386, 0.1105], ["O", 0.4176, 0.5962, 0.1934], ["O", 0.8437, 0.3249, 0.6022], ["O", 0.6748, 0.7835, 0.5666], ["Si", 0.4023, 0.6441, 0.0638], ["O", 0.5206, 0.2553, 0.76], ["Si", 0.176, 0.5413, 0.6708], ["Si", 0.561, 0.3816, 0.7952], ["Si", 0.4355, 0.1406, 0.0317], ["O", 0.8334, 0.936, 0.9726], ["O", 0.9937, 0.3423, 0.2721], ["O", 0.236, 0.2562, 0.758], ["O", 0.9191, 0.9993, 0.171], ["O", 0.8661, 0.4426, 0.429], ["Si", 0.2814, 0.2815, 0.1695], ["B", 0.361, 0.8558, 0.144], ["O", 0.4598, 0.4416, 0.3626], ["Si", 0.8131, 0.6185, 0.842], ["O", 0.0637, 0.179, 0.1372], ["Si", 0.7636, 0.8546, 0.8903], ["O", 0.4218, 0.9311, 0.8276], ["O", 0.4756, 0.7644, 0.4489], ["O", 0.0646, 0.8283, 0.7447], ["O", 0.6682, 0.3508, 0.2102], ["O", 0.2533, 0.5225, 0.3327], ["Si", 0.9522, 0.0149, 0.3023], ["O", 0.1294, 0.1791, 0.9271], ["O", 0.2667, 0.844, 0.3919], ["O", 0.7266, 0.1762, 0.7075], ["Si", 0.403, 0.8596, 0.3776], ["Si", 0.5075, 0.093, 0.4695], ["O", 0.9042, 0.7681, 0.5994], ["O", 0.4761, 0.4741, 0.743], ["B", 0.0439, 0.5638, 0.8646], ["O", 0.0942, 0.6374, 0.6126], ["O", 0.9367, 0.5627, 0.8187], ["O", 0.6874, 0.3933, 0.7425], ["O", 0.4916, 0.8955, 0.6252], ["O", 0.1281, 0.7478, 0.0993], ["Si", 0.9332, 0.0041, 0.0357], ["Si", 0.7794, 0.7713, 0.6564], ["Si", 0.0401, 0.7649, 0.6225], ["B", 0.1474, 0.5355, 0.287], ["Si", 0.7385, 0.1262, 0.3369], ["Si", 0.5334, 0.9621, 0.8996], ["O", 0.721, 0.143, 0.2005], ["O", 0.275, 0.8505, 0.6964], ["O", 0.1614, 0.4077, 0.6387], ["O", 0.3485, 0.1666, 0.1352], ["Si", 0.2851, 0.1223, 0.5335], ["O", 0.4874, 0.0132, 0.0194], ["O", 0.4527, 0.976, 0.426], ["Si", 0.7087, 0.4826, 0.2214], ["O", 0.6541, 0.5358, 0.3366], ["O", 0.7985, 0.2327, 0.3983], ["O", 0.0584, 0.9505, 0.0164], ["O", 0.758, 0.2764, 0.0212], ["O", 0.2028, 0.2588, 0.2815], ["B", 0.201, 0.2998, 0.6557], ["O", 0.558, 0.1021, 0.5964], ["O", 0.6117, 0.1156, 0.3858], ["O", 0.8253, 0.0202, 0.3597], ["O", 0.8195, 0.7325, 0.9175], ["Si", 0.7839, 0.2986, 0.7208], ["O", 0.6285, 0.8656, 0.9203], ["O", 0.5034, 0.6102, 0.9785], ["Si", 0.3735, 0.4904, 0.2699], ["O", 0.0979, 0.8454, 0.5309], ["O", 0.5214, 0.5382, 0.5362], ["O", 0.208, 0.8348, 0.9135], ["O", 0.9147, 0.1265, 0.9773], ["O", 0.2637, 0.917, 0.1213], ["O", 0.1348, 0.54, 0.173], ["O", 0.5629, 0.4055, 0.9311]]}, "structure_after_r2scan": {"lattice_angstrom": [[11.458, 0.396, -0.284], [0.396, 12.41, -0.078], [-0.284, -0.078, 12.07]], "sites_fractional": [["O", 0.4341, 0.8498, 0.2515], ["O", 0.0477, 0.5207, 0.3427], ["O", 0.8396, 0.4797, 0.233], ["O", 0.4917, 0.6946, 0.6671], ["Si", 0.3853, 0.949, 0.7004], ["Si", 0.1498, 0.9196, 0.4446], ["Si", 0.9432, 0.4413, 0.3225], ["Si", 0.6125, 0.5225, 0.9712], ["O", 0.3787, 0.3464, 0.2009], ["O", 0.1739, 0.0412, 0.7979], ["O", 0.9617, 0.3228, 0.0167], ["Si", 0.5971, 0.1514, 0.7125], ["O", 0.3733, 0.1481, 0.4625], ["O", 0.7711, 0.6583, 0.7135], ["Si", 0.8001, 0.3391, 0.4839], ["Si", 0.8653, 0.2447, 0.9614], ["Si", 0.5328, 0.782, 0.5797], ["O", 0.2699, 0.5942, 0.0282], ["O", 0.3406, 0.0697, 0.6565], ["Si", 0.2175, 0.1585, 0.8446], ["O", 0.1776, 0.0363, 0.5012], ["Si", 0.14, 0.634, 0.0631], ["O", 0.3477, 0.1588, 0.9083], ["Si", 0.4505, 0.5737, 0.6402], ["O", 0.1903, 0.3253, 0.0905], ["O", 0.309, 0.5728, 0.646], ["Si", 0.1742, 0.8736, 0.029], ["O", 0.708, 0.5594, 0.8891], ["O", 0.404, 0.7472, 0.0922], ["O", 0.0114, 0.1288, 0.3347], ["O", 0.8747, 0.2668, 0.8306], ["O", 0.7871, 0.8661, 0.7549], ["O", 0.5966, 0.07, 0.8155], ["Si", 0.0725, 0.2156, 0.2657], ["O", 0.2011, 0.2382, 0.5676], ["O", 0.0382, 0.9287, 0.3553], ["O", 0.1447, 0.5456, 0.8098], ["O", 0.6674, 0.3924, 0.4928], ["O", 0.0491, 0.5795, 0.9783], ["Si", 0.0853, 0.2562, 0.0407], ["Si", 0.6537, 0.2532, 0.1162], ["Si", 0.5758, 0.4784, 0.4293], ["O", 0.5302, 0.2288, 0.0524], ["Si", 0.1771, 0.9083, 0.7856], ["O", 0.6677, 0.5332, 0.0965], ["O", 0.428, 0.5505, 0.185], ["O", 0.8593, 0.3048, 0.6045], ["O", 0.6729, 0.7878, 0.5709], ["Si", 0.4001, 0.6199, 0.0714], ["O", 0.5268, 0.2654, 0.7484], ["Si", 0.1787, 0.5428, 0.6794], ["Si", 0.5733, 0.3834, 0.7838], ["Si", 0.4308, 0.144, 0.0226], ["O", 0.8628, 0.9221, 0.9679], ["O", 0.0012, 0.3296, 0.2759], ["O", 0.2074, 0.2605, 0.7603], ["O", 0.919, 0.9976, 0.1713], ["O", 0.8854, 0.425, 0.4393], ["Si", 0.2829, 0.261, 0.1795], ["B", 0.3713, 0.8342, 0.1553], ["O", 0.4625, 0.4296, 0.3701], ["Si", 0.8115, 0.6198, 0.8376], ["O", 0.0645, 0.1719, 0.1385], ["Si", 0.7813, 0.8515, 0.889], ["O", 0.4309, 0.944, 0.8282], ["O", 0.4693, 0.7694, 0.457], ["O", 0.0656, 0.8443, 0.7361], ["O", 0.6478, 0.3591, 0.197], ["O", 0.2495, 0.4984, 0.3067], ["Si", 0.9452, 0.0198, 0.3021], ["O", 0.1213, 0.1904, 0.933], ["O", 0.2721, 0.8788, 0.3915], ["O", 0.7318, 0.1729, 0.697], ["Si", 0.4129, 0.8686, 0.3808], ["Si", 0.505, 0.09, 0.4672], ["O", 0.9067, 0.7749, 0.5937], ["O", 0.4958, 0.4817, 0.7274], ["B", 0.0446, 0.5572, 0.8677], ["O", 0.0935, 0.6434, 0.6281], ["O", 0.934, 0.549, 0.8204], ["O", 0.7036, 0.3838, 0.7384], ["O", 0.4876, 0.8984, 0.6278], ["O", 0.1196, 0.7636, 0.0638], ["Si", 0.9393, 0.0044, 0.0401], ["Si", 0.7857, 0.7738, 0.6567], ["Si", 0.0468, 0.7705, 0.622], ["B", 0.1387, 0.5387, 0.2775], ["Si", 0.7252, 0.1423, 0.3355], ["Si", 0.5478, 0.9795, 0.8937], ["O", 0.7032, 0.1587, 0.2018], ["O", 0.2742, 0.8763, 0.6951], ["O", 0.1677, 0.4162, 0.6408], ["O", 0.3435, 0.1526, 0.1249], ["Si", 0.2707, 0.1226, 0.5454], ["O", 0.505, 0.0287, 0.0113], ["O", 0.4849, 0.9702, 0.421], ["Si", 0.699, 0.4776, 0.2151], ["O", 0.6438, 0.5307, 0.3281], ["O", 0.7906, 0.2406, 0.396], ["O", 0.0759, 0.9717, 0.0243], ["O", 0.7428, 0.2712, 0.0185], ["O", 0.2121, 0.2307, 0.2878], ["B", 0.1916, 0.3068, 0.6575], ["O", 0.5552, 0.1022, 0.5943], ["O", 0.5988, 0.1365, 0.3881], ["O", 0.8158, 0.0358, 0.3535], ["O", 0.8254, 0.7272, 0.9144], ["Si", 0.7963, 0.283, 0.7177], ["O", 0.6455, 0.8822, 0.9174], ["O", 0.4895, 0.5934, 0.9746], ["Si", 0.378, 0.4609, 0.2644], ["O", 0.1128, 0.8287, 0.5272], ["O", 0.5162, 0.5527, 0.5246], ["O", 0.2189, 0.8583, 0.9047], ["O", 0.9, 0.1193, 0.9855], ["O", 0.2782, 0.9019, 0.1197], ["O", 0.1141, 0.5985, 0.1859], ["O", 0.5768, 0.4069, 0.9171]]}, "run_times": ["r²SCAN and HSE06 on the channel's crystal in our DFT code (8 atoms): 40 s on 16 vCPUs (AMD EPYC).", "melt, quench and vibrations of the glass with PET-MAD, 6 runs (118 atoms): 2,269 to 2,342 s each on 4 vCPUs (AMD EPYC).", "r²SCAN relaxation of the glass in our DFT code, 6 runs (118 atoms): 123 to 298 s each on 16 vCPUs (AMD EPYC).", "levels of the glass in our DFT code, once with HSE06 and twice with dielectric-dependent PBE0, 6 runs (118 atoms): 240 to 403 s each on 16 vCPUs (AMD EPYC, Intel Xeon).", "melt and quench of the insulator on the channel with PET-MAD, 10 runs (234 atoms): 546 to 1,451 s each on 16 vCPUs (AMD EPYC, Intel Xeon).", "r²SCAN relaxation of the stack in our DFT code, 10 runs (234 atoms): 187 to 462 s each on 16 vCPUs (AMD EPYC, Intel Xeon)."]}